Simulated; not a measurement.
{"formula": "Ba5MnN5", "space_group": "C2/m", "property": "electric field gradients and quadrupole couplings", "method": {"name": "r²SCAN", "program": "dft", "known_error": "In our tests on 74 crystals, none a known magnet or with a U, 83 quadrupole couplings lay typically 10% from the measured ones, but small ones can be far off, and in four salts with nearly degenerate d orbitals Fe's Mössbauer splittings were mostly 1.6 to 3 times too large."}, "notes": ["The gradients are for atoms at rest. Vzz is the tensor's principal value of largest size. A coupling is the size of eQVzz/h, for the isotope's tabulated quadrupole moment Q (Stone, IAEA, INDC(NDS)-0833, 2021). A site's number counts its element's sites in the structure's order.", "The remaining notes are on the crystal's structure and ground state.", "r²SCAN can choose the wrong magnetic order, or give one to a crystal that really has none."], "caution": "Some of these results are doubtful; see the notes after them.", "structure": {"cell": {"a": 10.51, "b": 11.713, "c": 9.437, "beta": 111.1}, "sites": [["Ba", "4i", 0.0757, 0, 0.2026], ["Ba", "4i", 0.3345, 0, 0.0086], ["Ba", "4i", 0.3875, 0, 0.6145], ["Ba", "8j", 0.1724, 0.2645, 0.7584], ["Mn", "4g", 0, 0.2428, 0], ["N", "4i", 0.3508, 0, 0.3113], ["N", "8j", 0.0602, 0.3264, 0.1606], ["N", "8j", 0.1293, 0.153, 0.9935]], "relaxed_in": "r²SCAN", "starting_structure": "a guess, made by putting other elements into another crystal's structure, and relaxing or resizing it with learned potentials"}, "values": {"sites": {"Ba1": {"Vzz_1e21_V_per_m2": -13.1, "asymmetry": 0.06, "isotope": "137Ba", "quadrupole_coupling_size_MHz": 74.6, "highest_NQR_line_MHz": 37.3}, "Ba2": {"Vzz_1e21_V_per_m2": 9.75, "asymmetry": 0.15, "isotope": "137Ba", "quadrupole_coupling_size_MHz": 55.6, "highest_NQR_line_MHz": 27.9}, "Ba3": {"Vzz_1e21_V_per_m2": -15.1, "asymmetry": 0.44, "isotope": "137Ba", "quadrupole_coupling_size_MHz": 86.2, "highest_NQR_line_MHz": 44.5}, "Ba4": {"Vzz_1e21_V_per_m2": -8.22, "asymmetry": 0.87, "isotope": "137Ba", "quadrupole_coupling_size_MHz": 46.9, "highest_NQR_line_MHz": 26.2}, "Mn": {"Vzz_1e21_V_per_m2": 5.87, "asymmetry": 0.42, "Vzz_axis": "at 52° to its shortest bond (to N)", "isotope": "55Mn", "quadrupole_coupling_size_MHz": 46.9, "highest_NQR_line_MHz": 13.6}, "N1": {"Vzz_1e21_V_per_m2": -1.49, "asymmetry": 0.85, "isotope": "14N", "quadrupole_coupling_size_MHz": 0.735, "highest_NQR_line_MHz": 0.708}, "N2": {"Vzz_1e21_V_per_m2": 0.91, "asymmetry": 0.8, "isotope": "14N", "quadrupole_coupling_size_MHz": 0.451, "highest_NQR_line_MHz": 0.428}, "N3": {"Vzz_1e21_V_per_m2": -1.65, "asymmetry": 0.31, "isotope": "14N", "quadrupole_coupling_size_MHz": 0.816, "highest_NQR_line_MHz": 0.676}}}, "ground_state": {"method": "r²SCAN", "program": "dft", "energy_above_hull_meV_per_atom": 0, "magnetic_order": "antiferromagnetic"}, "notes_on_the_results": {"notes": ["By Löwdin's projections, Mn's d orbitals hold 5.43 electrons, and dxy + dx²−y² − (dxz + dyz)/2 − dz² is +0.22, with z along the axis of Vzz. These counts move charge from anions to cations, so they compare only between sites with like neighbours, and to about 0.03 electron. A positive imbalance makes Vzz more positive, but uneven p orbitals, which aren't counted, often outweigh it.", "The gradients are those of the magnetic state, whose order, uneven filling of the orbitals or slight distortion can give a site a gradient or an asymmetry that the structure's symmetry forbids. Where it makes a site's atoms differ, the largest is given. Vzz runs from +0.82 to +0.91 at N2 and from −1.65 to −1.54 at N3. An NQR line leaves out the hyperfine field of that order, which would split it.", "Where the asymmetry is near 1, Vzz's sign and axis say little.", "The remaining notes are on the crystal's structure and ground state.", "Calculated moments can open a gap as narrow as this crystal's in one that is really a metal, as r²SCAN's do in TaSe₂, though a real gap may also be wider."]}, "run_times": {"this_property": ["r²SCAN single point with electric field gradients (44 atoms, 120 k-points, spin-polarised): 9.6 min on 16 vCPUs (AMD EPYC).", "r²SCAN single point (44 atoms, 120 k-points, spin-polarised): 13 min on 16 vCPUs (AMD EPYC).", "Together these used 5.9 vCPU-hours."]}}